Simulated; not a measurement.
{"formula": "MnCr2TeO8", "space_group": "Cmmm", "property": "dielectric response", "method": {"name": "r²SCAN+U (U = 1.7 eV on Mn and 1 eV on Cr) finite displacements for the vibrations and the Born charges, by forces and Berry phases, and HSE06 perturbation theory for the electronic permittivity, at 0 K, in its magnetic order", "program": "dft", "known_error": "In our tests of this method on magnetic insulators in which HSE06 gave a value, most of them with a U, the electronic permittivity was typically 5% from the measured one (12 crystals, whose mean errors reached 10%), and the static one typically 7% (15, many measured at room temperature, whose mean errors reached 21%)."}, "notes": ["Perturbation theory here doesn't take r²SCAN with spin, so the electronic permittivity is HSE06's, on the same structure.", "The indices and the reflectance, at normal incidence, hold well below the gap and above the vibrations, and the polarisability is by Clausius and Mossotti's relation. A single permittivity is a mean over directions, and the single index and the reflectance follow from the mean electronic permittivity. The principal indices are listed lowest first, and the birefringence is their spread.", "Tensors have x along a and y in the plane of a and b, and a Born tensor is that of the atom at its site's listed position, with a row for each direction of the field. An element's sites are numbered in the structure's order.", "The listed frequencies are harmonic, at Γ and transverse, with each degenerate set given once. Stability away from Γ wasn't calculated.", "The values leave out spin–orbit coupling.", "The remaining notes are on the crystal's structure and ground state.", "In our tests on oxides, the gap in r²SCAN with a U missed measured ones by 0.5 eV on average, and was about as often too wide as too narrow.", "r²SCAN+U can choose the wrong magnetic order, or give one to a crystal that really has none."], "caution": "Some of these results are doubtful; see the notes after them.", "values": {"static_permittivity": 12.8, "electronic_permittivity": 5.61, "ionic_permittivity": 7.22, "refractive_index": 2.37, "principal_refractive_indices": [2.172, 2.451, 2.469], "birefringence": 0.297, "reflectance_below_the_gap": 0.165, "electronic_polarisability_Å3_per_formula_unit": 17.6, "static_permittivity_tensor": [[15.0, 0, 0], [0, 9.91, 0], [0, 0, 13.6]], "electronic_permittivity_tensor": [[6.1, 0, 0], [0, 4.72, 0], [0, 0, 6.01]], "born_charges_e": [{"site": "Mn", "mean": 4.64, "tensor": [[6.43, 0, 0], [0, 2.74, 0], [0, 0, 4.74]]}, {"site": "Cr", "mean": 3.37, "tensor": [[3.23, 0, 0], [0, 3.55, 0], [0, 0, 3.34]]}, {"site": "Te", "mean": 5.79, "tensor": [[6.17, 0, 0], [0, 3.78, 0], [0, 0, 7.42]]}, {"site": "O1", "mean": -2.32, "tensor": [[-4.34, 0, 0], [0, -0.82, 0], [0, 0, -1.81]]}, {"site": "O2", "mean": -2.22, "tensor": [[-3.03, 0, 0], [0, -1.07, 0], [0, 0, -2.58]]}, {"site": "O3", "mean": -2.02, "tensor": [[-1.08, 0, 0], [0, -2.47, -0.16], [0, -0.25, -2.51]]}], "infrared_active_frequencies_cm-1": [200, 216, 260, 274, 314, 332, 343, 406, 415, 505, 528, 565, 589, 617, 624, 691, 739], "permittivity_that_each_adds": [0.06, 0.49, 0.0, 0.3, 1.02, 0.24, 0.52, 0.0, 0.61, 1.91, 0.13, 0.11, 1.07, 0.0, 0.47, 0.27, 0.01], "other_optical_frequencies_cm-1": [122, 251, 262, 298, 317, 320, 406, 413, 494, 523, 538, 585, 593, 702, 714, 780], "highest_polar_longitudinal_frequency_cm-1": 834}, "structure": {"cell": {"a": 6.288, "b": 6.47, "c": 5.986}, "sites": [["Mn", "2a", 0, 0, 0], ["Cr", "4l", 0, 0.5, 0.2406], ["Te", "2d", 0, 0, 0.5], ["O", "4g", 0.2971, 0, 0], ["O", "4h", 0.302, 0, 0.5], ["O", "8n", 0, 0.1908, 0.2499]], "relaxed_in": "r²SCAN+U (U = 1.7 eV on Mn and 1 eV on Cr)", "starting_structure": "a calculated one from the Alexandria database"}, "ground_state": {"method": "r²SCAN+U", "program": "dft", "energy_above_hull_meV_per_atom": 36, "magnetic_order": "antiferromagnetic"}, "notes_on_the_results": {"notes": ["Of the 7.22 that the ions add to the mean permittivity, 1.91 comes from the vibration at 505 cm⁻¹ (kinetic energy 73% O and 16% Cr), 1.07 from that at 589 cm⁻¹ (85% O and 12% Cr) and 1.02 from that at 314 cm⁻¹ (72% O and 27% Cr). The lowest vibration that adds 0.1 or more is at 216 cm⁻¹ (46% Cr, 31% Te, 12% Mn and 11% O), and adds 0.49. The polar vibrations' mean frequency, weighted by what each adds and taken over inverse squares, is 386 cm⁻¹.", "The lowest optical vibration's kinetic energy is 100% O, and the highest one's 100% O.", "Where the gap without exact exchange is narrow or closed, as it is here, HSE06's electronic permittivity can be far off.", "Whether it has a gap depends on its magnetic state, since it is a metal in at least one other that was tried.", "The structure's symmetry forbids piezoelectricity.", "A comparison in PBEsol, with a U of 2.8 eV on Cr and 3.9 eV on Mn, on the crystal relaxed again, gave no result. In PBEsol+U the crystal has no gap, so it screens a steady field completely. That relaxation, and any run in PBEsol with phonons or Berry phases, count in this record's times, but not in its values.", "The remaining notes are on the crystal's structure and ground state.", "In rougher runs, whose k-points may differ, another magnetic order lies only 1.5 meV per Mn or Cr atom above the one that is given, and has a gap in r²SCAN+U that is about 0.3 eV wider."]}, "run_times": {"this_property": ["r²SCAN+U finite-difference Γ-point phonons with their ground state (24 atoms, 160 k-points, spin-polarised): 6.2 min on 16 vCPUs (AMD EPYC).", "r²SCAN+U single point with Berry-phase polarisation, 18 runs (24 atoms, 252 k-points, spin-polarised): 23 to 93 s each on 16 vCPUs, summing to 15 min.", "HSE06 single point (24 atoms, 36 k-points, spin-polarised): 3.7 min on 16 vCPUs (AMD EPYC).", "HSE06 DFPT permittivity and Born charges with their ground state (24 atoms, 36 k-points, further k-points of its own for the field's response, spin-polarised): 12 min on 32 vCPUs (Intel Xeon).", "PBEsol+U single point, 12 runs (24 atoms, spin-polarised): from 7 s to 17 s (both of those: 3×3×3 k-mesh, light settings) on 4 vCPUs (AMD EPYC), summing to 2.5 min.", "PBEsol+U single point (24 atoms, 360 k-points, spin-polarised): 12 s on 16 vCPUs (AMD EPYC).", "PBEsol+U search for the lowest filling of the orbitals, 2 runs (24 atoms, 3×3×3 k-mesh, spin-polarised, light settings): 17 to 21 s each on 4 vCPUs (AMD EPYC).", "PBEsol+U relaxation, 2 runs (24 atoms, spin-polarised): 23 s (96 k-points, 10 steps) and 30 s (150 k-points, 9 steps) on 16 vCPUs (AMD EPYC).", "PBEsol+U single point with band energies (24 atoms, 360 k-points, bands at 184 k-points, spin-polarised): 40 s on 16 vCPUs (AMD EPYC).", "Together these used 14 vCPU-hours."]}}